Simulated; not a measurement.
{"formula": "NiCu2Au2", "space_group": "C2/m", "property": "band gap", "method": {"name": "HSE06, without phonons or spin–orbit coupling", "program": "dft", "known_error": "In our tests HSE06 closed several narrow gaps, of up to 0.3 eV, and an optical one of 0.75 eV. A zero can also be false where the real crystal has a lower symmetry."}, "values": {"band_gap_eV": 0.0, "band_gap_with_spin_orbit_eV": null}, "structure": {"cell": {"a": 8.327, "b": 3.82, "c": 5.897, "beta": 132.88}, "sites": [["Ni", "2a", 0, 0, 0], ["Cu", "4i", 0.1982, 0, 0.591], ["Au", "4i", 0.4083, 0, 0.1987]], "relaxed_in": "r²SCAN", "starting_structure": "a calculated one from the Alexandria database"}, "ground_state": {"method": "r²SCAN", "program": "dft", "energy_above_hull_meV_per_atom": 75, "band_gap_eV": 0.0, "band_gap_with_spin_orbit_eV": 0.0, "magnetic_order": "none"}, "notes_on_the_results": {"notes": ["HSE06 with spin–orbit coupling wasn't run, since so plain a metal would have no gap with it either."]}, "run_times": {"this_property": ["HSE06 single point with band energies (5 atoms, 245 k-points, bands at 11 k-points): 18 s on 16 vCPUs (AMD EPYC)."]}}